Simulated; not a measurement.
{"formula": "NaAg5Cl12", "space_group": "P-1", "property": "magnetic ground state among collinear orders", "method": {"name": "r²SCAN+rVV10", "program": "dft", "known_error": "On insulators without a U in our tests, it told rightly whether a magnet has a net moment or is an antiferromagnet in 124 of 135, missed measured ordered moments by 0.4 μB on average, and gave an order to 9 of 22 that really have none. Its competing phases and elements may have used any of our builds. Put on one zero, their energies agreed within 0.13 meV per atom in nine of ten, but about one magnetic run in fifty ended in another state."}, "notes": ["The moments are spins alone, and a site's is that within a sphere whose radius is about 0.4 of its atom's shortest bond.", "A label such as Ag1 counts that element's sites, in the structure's order.", "Without a U, the gap in r²SCAN+rVV10 of a compound with moments on an open d shell can be several times too narrow."], "caution": "Some of these results are doubtful; see the notes after them.", "structure": {"cell": {"a": 6.488, "b": 6.478, "c": 11.474, "alpha": 84.67, "beta": 79.44, "gamma": 66.66}, "sites": [["Na", "1a", 0, 0, 0], ["Ag", "1f", 0.5, 0, 0.5], ["Ag", "2i", 0.1653, 0.6691, 0.5044], ["Ag", "2i", 0.3315, 0.3318, 1], ["Cl", "2i", 0.0956, 0.3228, 0.8679], ["Cl", "2i", 0.1665, 0.3846, 0.3753], ["Cl", "2i", 0.1688, 0.955, 0.6299], ["Cl", "2i", 0.2754, 0.0495, 0.1316], ["Cl", "2i", 0.4102, 0.6312, 0.882], ["Cl", "2i", 0.4899, 0.7149, 0.375]], "relaxed_in": "r²SCAN+rVV10", "starting_structure": "a calculated one from the Alexandria database"}, "values": {"magnetic_order": "antiferromagnetic", "kind_of_order_is_decided_in_this_method": false, "net_moment_μB_per_formula_unit": 0.0, "site_moments_μB": {"Ag1": [0.37, -0.37], "Ag2": [0.37, -0.37], "Ag3": [0.18, -0.18], "Cl1": [0.08, -0.08], "Cl3": [0.23, -0.23], "Cl4": [0.07, -0.07], "Cl5": [0.1, -0.1], "Cl6": [0.24, -0.24]}, "list_of_orders": [{"order": "spins opposed in none of the Ag2–Ag2 pairs at 3.62 Å, all of the Ag3–Ag3 pairs at 3.98 Å, all of the Ag2–Ag2 pairs at 3.99 Å, all at 4.01 Å and all of the Ag2–Ag3 pairs at 5.99 Å", "energy_meV_per_magnetic_atom": -3.2}, {"order": "parallel spins with other moments on Ag", "energy_meV_per_magnetic_atom": -2.1}, {"order": "spins opposed in all of the Ag2–Ag2 pairs at 3.62 Å, half of the Ag3–Ag3 pairs at 3.98 Å, all of the Ag2–Ag2 pairs at 3.99 Å, none at 4.01 Å and all of the Ag2–Ag3 pairs at 5.99 Å", "energy_meV_per_magnetic_atom": -2.0}, {"order": "the ground state's order (spins opposed in all of the Ag2–Ag2 pairs at 3.62 Å, half of the Ag3–Ag3 pairs at 3.98 Å, none of the Ag2–Ag2 pairs at 3.99 Å, all at 4.01 Å and all of the Ag2–Ag3 pairs at 5.99 Å)", "energy_meV_per_magnetic_atom": -1.8}, {"order": "parallel spins", "energy_meV_per_magnetic_atom": 0}]}, "ground_state": {"method": "r²SCAN+rVV10", "program": "dft", "energy_above_hull_meV_per_atom": 29}, "notes_on_the_results": {"notes": ["By their coarse meshes of k-points, the list's energies can be several meV off.", "The magnetic order is undecided, since the lowest states are too close to rank with confidence. One of them has a net moment of 2.0 μB per formula unit, and the values are for another. Spins are parallel out to 3.60 Å, and opposed in all of the Ag2–Ag2 pairs at 3.64 Å and in none at 3.96 Å. That leaves out the Ag atoms with smaller moments. The spins form (011) layers 1.8 Å apart, three up and three down.", "This is the lowest state found from 47 collinear starts. The list's distances and energies, per magnetic atom, are from rougher runs with fewer k-points, on the structure relaxed from parallel spins. With the two compared states relaxed and with the full k-points, this state lies 0.7 meV per magnetic atom below parallel spins. The order that is lowest in the list has no final run to set against this one, so the pattern of the opposed spins is in doubt. The gap depends on the order: in r²SCAN+rVV10 and on the same k-points, another state, with a net moment of 2.0 μB per formula unit, has no gap. The list leaves out further states, from −1.1 up. The atoms that count as magnetic here are 3/5 of the Ag."]}}